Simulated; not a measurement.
{"formula": "Sc3Hf2TiN6", "space_group": "C2/m", "property": "plasma frequency and Fermi velocity", "method": {"name": "r²SCAN", "program": "The DFT code and BoltzTraP2 26.3.1", "known_error": "In our tests on 28 metals, its plasma frequencies missed the measured ones by 13% in the median and were mostly too high, most of all in the magnets Fe and FeSn, at 1.7 and 2.6 times the measured."}, "notes": ["BoltzTraP2 interpolated the bands from 10784 irreducible k-points. The sums over the Fermi surface are at 300 K, without spin–orbit coupling. The plasma frequency is Drude's, unscreened. All electrons are taken to have one mean free path λ, which isn't calculated. Correlations that make electrons heavier are left out."], "structure": {"cell": {"a": 13.788, "b": 3.154, "c": 6.317, "beta": 103.55}, "sites": [["Sc", "2a", 0, 0, 0], ["Sc", "4i", 0.3362, 0, 0.6649], ["Hf", "4i", 0.3365, 0, 0.173], ["Ti", "2c", 0, 0, 0.5], ["N", "4i", 0.1643, 0, 0.5844], ["N", "4i", 0.1676, 0, 0.0794], ["N", "4i", 0.4993, 0, 0.2564]], "relaxed_in": "r²SCAN", "starting_structure": "a calculated one from the Alexandria database"}, "values": {"plasma_frequency_eV": 4.96, "rms_fermi_velocity_1e5_m_per_s": 6.14, "resistivity_times_mean_free_path_1e-16_ohm_m2": 13.1, "lowest_plasma_frequency_eV": 4.47, "highest_plasma_frequency_eV": 5.39, "resistivity_times_mean_free_path_along_best_axis_1e-16_ohm_m2": 11.9, "resistivity_times_mean_free_path_along_worst_axis_1e-16_ohm_m2": 15.9}, "ground_state": {"method": "r²SCAN", "program": "dft", "energy_above_hull_meV_per_atom": 18, "magnetic_order": "none"}, "notes_on_the_results": {"notes": ["The plasma frequency is 5.39 eV along b, 4.98 at 13° from a and 4.47 at 13° from the normal to the ab plane, with a root mean square of 4.96. On their own k-mesh, these sums have 0.28 states per eV and atom at the Fermi level.", "The resistivity times λ is 11.9 × 10⁻¹⁶ Ω m² along b, 12.2 at 7° from a and 15.9 at 7° from the normal to the ab plane, with a harmonic mean of 13.1."]}, "run_times": {"this_property": ["r²SCAN single point with band energies, 16 runs (12 atoms, 405 k-points): from 13 s (bands at 168 k-points) to 38 s (bands at 1,797 k-points) on 16 vCPUs (AMD EPYC), summing to 6.5 min.", "BoltzTraP2, band interpolation and Boltzmann transport, 3 runs (12 atoms, 5 bands): from 7 s (168 irreducible k-points) to 16 s (1,171 irreducible k-points) on 4 vCPUs (AMD EPYC), summing to 31 s.", "BoltzTraP2, band interpolation and Boltzmann transport, 2 runs (12 atoms, 5 bands): 43 s (3,818 irreducible k-points) and 5.3 min (10,784 irreducible k-points) on 32 vCPUs (AMD EPYC).", "Together these used 5.0 vCPU-hours."]}}